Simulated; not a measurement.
{"formula": "PrAlO3", "space_group": "R-3c", "property": "the elastic constants, and the bulk, shear and Young's moduli, in HSE06+D3", "method": {"name": "small strains in HSE06, starting from the crystal as relaxed in HSE06+D3", "program": "dft", "run_in": "HSE06+D3", "as_run": ["The DFT code strained the relaxed crystal in HSE06+D3. Its stresses are corrected for a coarse k-mesh by runs of r²SCAN+rVV10."], "in_general": "The crystal is relaxed in HSE06, with D3 dispersion if its ground state is in HSE06+D3 or has layers, chains or molecules, and strained slightly along each independent direction, in its magnetic order. Each cell's atoms are relaxed on a coarse k-mesh, and r²SCAN's change of stress on a fine one corrects for that, except in magnetic, correlated or nearly gapless insulators. The moduli are Hill's means at 0 K. The DFT code relaxes the crystal and each strained cell's atoms, and gives the stresses. Our own scripts combine them and fit the constants.", "caveats": ["Our PAW files hold the 4f electrons of Pr in the core, as those of a trivalent ion, so its 4f moments and levels are left out unless a method treats that shell by name."]}, "notes": ["The DFT code strained the relaxed crystal in HSE06+D3. Its stresses are corrected for a coarse k-mesh by runs of r²SCAN+rVV10."], "structure": {"cell": {"a": 5.297, "c": 12.852}, "sites": [["Pr", "6a", 0, 0, 0.25], ["Al", "6b", 0, 0, 0], ["O", "18e", 0.459, 0, 0.25]], "relaxed_in": "HSE06+D3", "starting_structure": "a calculated one from the Materials Project"}, "values": {"bulk_modulus_in_HSE06+D3_in_GPa": 216, "shear_modulus_in_HSE06+D3_in_GPa": 126, "Young's_modulus_in_HSE06+D3_in_GPa": 317}, "notes_on_the_results": {"notes": ["Elastic constants in GPa (atoms relaxed under strains of about 1%, x along a and y in the plane of a and b): C₁₁ = 382, C₁₂ = 151, C₁₃ = 109, C₃₃ = 449, C₄₄ = 139, C₁₄ = 44.7.", "A polycrystal, by Hill's mean: bulk modulus 216 GPa, shear modulus 126 GPa, Young's modulus 317 GPa, Poisson's ratio 0.26.", "Held at the hybrid's lattice and not its own, and with its atoms relaxed, r²SCAN+rVV10 gives a bulk modulus of 233 GPa and a shear modulus of 131 GPa."]}, "run_times": {"this_calculation": ["r²SCAN+rVV10 relaxation in a fixed cell for the elastic constants, 5 runs (10 atoms, 6×6×6 k-mesh): from 6 s (4 steps) to 28 s (8 steps) on 16 vCPUs (AMD EPYC), summing to 97 s.", "HSE06+D3 relaxation in a fixed cell for the elastic constants, 4 runs (10 atoms, 3×3×3 k-mesh): from 20 s (3 steps) to 45 s (8 steps) on 16 vCPUs (AMD EPYC), summing to 2.3 min.", "r²SCAN+rVV10 single point for the elastic constants, 8 runs (10 atoms): from 6 s (3×3×3 k-mesh) to 9 s (6×6×6 k-mesh) on 4 vCPUs, summing to 59 s.", "Together these used 66 vCPU-minutes."]}}